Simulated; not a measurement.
{"title": "The resistivity that dilute Mg adds to Ag", "method": "Plane-wave PAW DFT in our DFT code, at 570 eV with a Fermi–Dirac smearing of 0.1 eV. In a small cell of 64 sites, r²SCAN relaxed each defect from one or more shaken starts with no symmetry, and the lowest end was searched for lower electronic and magnetic states in each functional but LAK, which is run without spin, and only where r²SCAN finds no moment. A moment that gains under 0.01 eV is dropped. That form, and up to two within 0.2 eV of it, were then relaxed with their symmetry held in a large cell of 216 sites at the crystal's own lattice, which chose between them. The resistivity is that of a lone defect in the infinite metal, to all orders in the large cell's self-consistent potential (on 4×4×4 k-points), and is averaged over its equivalent sites and orientations. One at.% is one defect for each 100 of the crystal's atoms. PBEsol, RPBE and LAK take the same structure, scaled to their own volume of the crystal. It's the cold, dilute limit, with no phonons, clusters or Kondo effect, and with no spin–orbit coupling unless that is named.", "our tests": "In our r²SCAN tests on about ten symmetric defects in six good metals, a denser mesh or a smearing of 0.04 eV changed the resistivity by at most 2%, and a cell of half the size by at most 4% (or 5% for one very weak scatterer). On 28 impurities' places, about twice as many fresh starts of the same kinds found nothing lower by more than about 0.01 eV, but other kinds of start often did. The functionals' spread is no bound on the error. Where H, B, C, N, O, F, P, S, Cl or Ar stands for a host atom, it was also searched from farther off that site. That found a lower form or pair at about one site in five, as their records say. Other guests had that search only in a few roomy hosts. About 600 of the searched sites also had a wider search in VASP, which led to a still lower form or pair at about 4% of them, so some of the rest probably have one too.", "lab check": "This method passed its lab check on elemental metals. The main method differed from the measured residual resistivities of 67 solutes and vacancies, in 12 elemental metals, by 30% on average, where our limit for passing is 35%. The 6 vacancies were off by a factor of 1.6 on average (5 too high), and the 12 solutes in cobalt by a factor of 1.6 on average (11 too low). The worst was a magnetic solute, too low by a factor of 4.9 in r²SCAN, but within a quarter in three other functionals. The main method differed from 6 less certain values, among them Ru's only two, by a factor of 2.3 on average. We found no measurement for Rh, Ir or a compound.", "host": {"formula": "Ag", "structure": "fcc", "space group": "Fm-3m (225)", "a, b and c in r²SCAN, Å": [4.105, 4.105, 4.105]}, "defects": [{"defect": "Mg on the Ag site", "the added resistivity in the dilute limit, in µΩ·cm per at.%, as a mean over directions": {"r²SCAN": 0.556, "PBEsol": 0.519, "RPBE": 0.473, "LAK": 0.6}, "the methods' range, as % of their mean": 24, "that resistivity from the small cell, in r²SCAN": {"relaxed": 0.549, "with the host's atoms left on their sites": 0.539}, "the relaxed defect, in r²SCAN": {"nearest atoms' distances from it, Å (and those of their sites in the perfect crystal)": ["12 Ag at 2.90 (2.90)"], "largest move of a host atom, Å": 0.0, "swelling of the crystal at a fixed number of sites, Å³, from the stress": 0.6, "Bader charge, e": 1.57}, "search": {"starts": 1}}], "series": ["The resistivity of Mg in place of an atom in conductors for wiring", "The resistivity of foreign atoms on the Ag site of Ag"], "structures, in r²SCAN": {"crystal": {"primitive vectors, Å": [[0.0, 2.0523, 2.0523], [2.0523, 0.0, 2.0523], [2.0523, 2.0523, 0.0]], "atoms, Å": ["Ag 0 0 0"], "supercell, in primitive vectors": [[6, 0, 0], [0, 6, 0], [0, 0, 6]]}, "Mg on the Ag site": {"place in the crystal, Å": [0.0, 0.0, 0.0], "nearest atoms, from there": ["Mg 0 0 0", "Ag 2.052 2.052 0", "Ag -2.052 -2.052 0", "Ag 2.052 0 2.052", "Ag 0 -2.052 2.052", "Ag -2.052 0 -2.052", "Ag 0 2.052 -2.052", "Ag 0 2.052 2.052", "Ag -2.052 0 2.052", "Ag -2.052 2.052 0", "Ag 0 -2.052 -2.052", "Ag 2.052 0 -2.052", "Ag 2.052 -2.052 0", "Ag 0 0 4.102", "Ag 0 4.102 0", "Ag -4.102 0 0", "Ag 4.102 0 0", "Ag 0 -4.102 0", "Ag 0 0 -4.102"]}}, "run_times": ["r²SCAN relaxation of the perfect crystal in our DFT code (1 atoms): 7 s on 8 vCPUs (AMD EPYC).", "r²SCAN relaxations from several starts, without symmetry, in our DFT code (64 atoms): 676 s on 16 vCPUs (Intel Xeon 6975P-C).", "r²SCAN search for lower electronic states in our DFT code (64 atoms): 376 s on 16 vCPUs (AMD EPYC).", "PBEsol stresses of the perfect crystal, for its volume, in our DFT code (1 atoms): 8 s on 8 vCPUs (AMD EPYC).", "PBEsol search for lower electronic states in our DFT code (64 atoms): 134 s on 16 vCPUs (AMD EPYC).", "RPBE stresses of the perfect crystal, for its volume, in our DFT code (1 atoms): 8 s on 8 vCPUs (AMD EPYC).", "RPBE search for lower electronic states in our DFT code (64 atoms): 330 s on 16 vCPUs (Intel Xeon).", "r²SCAN relaxation in our DFT code (216 atoms): 128 s on 16 vCPUs (AMD EPYC 9R45).", "r²SCAN residual resistivity in our DFT code, in which at least one calculation stopped for want of memory: 413 s on 16 vCPUs (AMD EPYC).", "r²SCAN residual resistivity in our DFT code (216 atoms): 31 s on one H100.", "PBEsol residual resistivity in our DFT code, in which at least one calculation stopped for want of memory: 478 s on 16 vCPUs (Intel Xeon).", "PBEsol residual resistivity in our DFT code (216 atoms): 35 s on one H100.", "RPBE residual resistivity in our DFT code, in which at least one calculation stopped for want of memory: 377 s on 16 vCPUs (Intel Xeon 6975P-C).", "RPBE residual resistivity in our DFT code (216 atoms): 209 s on 32 vCPUs (AMD EPYC).", "LAK stresses of the perfect crystal, for its volume, in our DFT code (1 atoms): 7 s on 8 vCPUs (AMD EPYC).", "LAK residual resistivity in our DFT code, in which at least one calculation stopped for want of memory: 550 s on 16 vCPUs (Intel Xeon).", "LAK residual resistivity in our DFT code (216 atoms): 43 s on one H100.", "r²SCAN residual resistivity in our DFT code, 2 runs (64 atoms): 54 to 62 s each on 16 vCPUs (Intel Xeon, Intel Xeon 6975P-C).", "r²SCAN single point on the perfect supercell in our DFT code, 2 runs (64 to 216 atoms): 25 to 53 s each on 16 vCPUs (AMD EPYC, Intel Xeon).", "PBEsol single point on the perfect supercell in our DFT code (216 atoms): 50 s on 16 vCPUs (AMD EPYC).", "RPBE single point on the perfect supercell in our DFT code (216 atoms): 50 s on 16 vCPUs (AMD EPYC).", "r²SCAN stresses of the perfect crystal, for its volume, in our DFT code (1 atoms): 6 s on 8 vCPUs (AMD EPYC)."]}